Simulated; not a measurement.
{"formula": "Bi3SbS6", "space_group": "P2_1/m", "property": "pair of antisites", "of": {"defect": "Bi and Sb on each other's sites", "charge": 0}, "method": {"name": "r²SCAN+rVV10 supercell, relaxed in a fixed cell", "program": "dft", "known_error": "It wasn't checked against measurement; in our tests larger cells changed it by up to 0.52 eV, and may change it by more where the two atoms aren't neighbours or leave their sites."}, "notes": ["Two nearby atoms of unlike elements, from among Bi and Sb, were exchanged in a supercell of 60 atoms that repeats every 11.7 Å, and all atoms were relaxed in the fixed cell.", "Only the neutral defect was calculated, though in a crystal with a gap a charged one may cost less.", "An element's sites are numbered in the order in which the structure lists them.", "The values leave out spin–orbit coupling.", "The remaining notes are on the crystal's structure and ground state.", "Without spin–orbit coupling, the gap in r²SCAN+rVV10 of a compound of Pb, Bi or Po can be far wider than the real one, as it is in PbTe and Bi₂Te₃.", "With spin–orbit coupling a gap in r²SCAN+rVV10 is usually too narrow, so it needn't be nearer the real one than the gap without."], "structure": {"cell": {"a": 11.704, "b": 3.963, "c": 11.736, "beta": 107.53}, "sites": [["Bi", "2e", 0.0379, 0.25, 0.335], ["Bi", "2e", 0.4245, 0.25, 0.8485], ["Bi", "2e", 0.6555, 0.25, 0.571], ["Sb", "2e", 0.8138, 0.25, 0.0152], ["S", "2e", 0.0436, 0.25, 0.8898], ["S", "2e", 0.2293, 0.25, 0.2636], ["S", "2e", 0.3933, 0.25, 0.0678], ["S", "2e", 0.4298, 0.25, 0.6042], ["S", "2e", 0.7494, 0.25, 0.2005], ["S", "2e", 0.8746, 0.25, 0.5114]], "relaxed_in": "r²SCAN+rVV10", "starting_structure": "a calculated one from the Alexandria database"}, "values": {"energy_to_exchange_two_nearby_atoms_eV": -0.17}, "ground_state": {"method": "r²SCAN+rVV10", "program": "dft", "energy_above_hull_meV_per_atom": 32, "magnetic_order": "none"}, "notes_on_the_results": {"notes": ["The cheapest pair is Bi1–Sb (3.88 Å), whose exchange takes −0.17 eV. Since that is below zero, the crystal is lower with some atoms exchanged than in this order.", "The mean distance to the atoms that were nearest to each site goes from 2.65 to 2.52 Å with Sb on Bi1's site (3 S) and from 2.58 to 2.73 Å with Bi on Sb's site (3 S).", "The crystal's gap in r²SCAN+rVV10 is 1.20 eV, and the swap leaves no level deep in it, and no free electrons or holes.", "A learned potential (PET-OMat) gave DFT its first guesses, and found no other low minimum by pushing the atoms around this pair, leaving aside any in which it goes back. Also relaxed: Bi2–Sb (4.12 Å), 0.09 eV higher; Bi2–Sb (4.38 Å), 0.11 eV higher; Bi3–Sb (4.98 Å), 0.22 eV higher."]}, "run_times": {"this_property": ["The learned potential PET-OMat, relaxations of a supercell with an antisite pair (60 atoms, 4 defect positions): 38 s on 16 vCPUs (AMD EPYC).", "r²SCAN+rVV10 relaxation in a fixed cell, 5 runs (60 atoms, 4 k-points): from 21 s (6 steps) to 49 s (8 steps) on 16 vCPUs (AMD EPYC), summing to 2.5 min.", "r²SCAN+rVV10 single point, 11 runs (60 atoms): from 22 s (4 k-points, spin-polarised) to 40 s (12 k-points) on 16 vCPUs (AMD EPYC), summing to 5.1 min.", "r²SCAN+rVV10 single point, 2 runs (20 atoms): 5 s (12 k-points) and 17 s (36 k-points) on 4 vCPUs (AMD EPYC 9R45).", "Together these used 2.2 vCPU-hours.", "Its runs, timed or not, include those on the perfect crystal."]}}